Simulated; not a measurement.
{"formula": "LaLuNi2Si4", "space_group": "Amm2", "property": "electric field gradients and quadrupole couplings", "method": {"name": "r²SCAN", "program": "our DFT code", "known_error": "In our tests on 74 crystals, 83 quadrupole couplings of various elements lay typically 10% from the measured ones, and within 25% four times in five, though small ones can be far off."}, "notes": ["The gradients are for atoms at rest. Vzz is the tensor's principal value of largest size. A coupling is the size of eQVzz/h, for the isotope's tabulated quadrupole moment Q (Stone, IAEA, INDC(NDS)-0833, 2021). A site's number counts its element's sites in the structure's order.", "Spin–orbit coupling is left out, which can move the gradients at and beside Lu. In our tests it moved some heavy elements' by next to nothing, and Bi's in Bi₂Se₃ by over half."], "caution": "Some of these results are doubtful; see the notes after them.", "structure": {"cell": {"a": 3.999, "b": 4.056, "c": 16.48}, "sites": [["La", "2a", 0, 0, 0], ["Lu", "2b", 0.5, 0, 0.2144], ["Ni", "2a", 0, 0, 0.7839], ["Ni", "2b", 0.5, 0, 0.4252], ["Si", "2a", 0, 0, 0.3526], ["Si", "2a", 0, 0, 0.6496], ["Si", "2b", 0.5, 0, 0.5699], ["Si", "2b", 0.5, 0, 0.8527]], "relaxed_in": "r²SCAN", "starting_structure": "a calculated one from the Open Quantum Materials Database"}, "values": {"sites": {"La": {"Vzz_1e21_V_per_m2": 6.26, "asymmetry": 0.47, "Vzz_axis": "along c", "isotope": "139La", "quadrupole_coupling_size_MHz": 31.2, "highest_NQR_line_MHz": 6.53}, "Lu": {"Vzz_1e21_V_per_m2": 4.82, "asymmetry": 0.43, "isotope": "175Lu", "quadrupole_coupling_size_MHz": 407, "highest_NQR_line_MHz": 85.5}, "Ni1": {"Vzz_1e21_V_per_m2": 1.14, "asymmetry": 0.77, "isotope": "61Ni", "quadrupole_coupling_size_MHz": 4.48, "highest_NQR_line_MHz": 2.45}, "Ni2": {"Vzz_1e21_V_per_m2": -0.63, "asymmetry": 0.9, "isotope": "61Ni", "quadrupole_coupling_size_MHz": 2.46, "highest_NQR_line_MHz": 1.38}, "Si1": {"Vzz_1e21_V_per_m2": -3.87, "asymmetry": 0.03}, "Si2": {"Vzz_1e21_V_per_m2": 2.72, "asymmetry": 0.88}, "Si3": {"Vzz_1e21_V_per_m2": 1.79, "asymmetry": 0.18}, "Si4": {"Vzz_1e21_V_per_m2": -3.79, "asymmetry": 0.44}}}, "ground_state": {"method": "r²SCAN", "program": "our DFT code", "energy_above_hull_meV_per_atom": 18, "magnetic_order": "none"}, "notes_on_the_results": {"notes": ["The gradient at Ni1 and Ni2 is less sure than the known error says. In our repeats of gradients over 0.3 × 10²¹ V/m² that passed our other checks, our DFT code's and VASP's sizes differed by over a quarter at 17 of 48 sites of Ni and 12 of 44 of Ir, against 4% of all others.", "At Lu, Ni1, Ni2, Si1, Si2, Si3 and Si4, a coarser mesh of k-points may change the gradient by up to a quarter, or by 0.04 × 10²¹ V/m² where it is small.", "Where the asymmetry is near 1, Vzz's sign and axis say little."]}, "run_times": {"this_property": ["Our DFT code, r²SCAN single point with electric field gradients, 2 runs (8 atoms): 27 s (1,440 k-points) and 61 s (3,072 k-points) on 16 vCPUs (Intel Xeon)."]}}